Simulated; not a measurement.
{"formula": "NH4AuBr3", "space_group": "Pmc2_1", "property": "relaxed structure and formation energy", "method": {"name": "r²SCAN+rVV10", "program": "dft", "known_error": "On layered crystals in our tests, it missed measured formation enthalpies by 0.08 eV per atom and volumes by 1.9% on average. Its competing phases and elements may have used any of our builds. Put on one zero, their energies agreed within 0.13 meV per atom in nine of ten, but about one magnetic run in fifty ended in another state."}, "notes": ["A learned potential took the relaxation's first steps, and DFT finished it. No distortion of lower symmetry was looked for, except any that an order of spins or orbitals brings, so the crystal may be unstable against one.", "The values with spin–orbit coupling rest on a further run, with no atom moved. All the others leave it out.", "The hull is built from a list of measured and predicted phases of these elements, in the same method. Most of those were relaxed by a learned potential and then loosely by DFT, which in a few left the potential's cell as it was.", "In our tests the cohesive energies of 22 transition metals missed by 0.4 eV per atom on average, and a compound carries its elements' errors in proportion.", "The states at the Fermi level are averaged over about 0.1 eV.", "The formation energy leaves out zero-point energy, which matters with so much hydrogen, and in our tests those of compounds rich in N–H bonds lay 0.06 to 0.19 eV per atom below their measured enthalpies.", "A label such as H1 counts that element's sites, in the structure's order."], "caution": "Some of these results are doubtful; see the notes after them.", "values": {"formation_energy_eV_per_atom": -0.465, "energy_above_hull_meV_per_atom": 0, "cohesive_energy_eV_per_atom": 2.95, "band_gap_eV": 0.0, "states_at_fermi_level_per_eV_per_atom": 0.06, "unenhanced_sommerfeld_coefficient_mJ_per_K2_per_mol_of_atoms": 0.14, "density_g_per_cm3": 4.77, "volume_Å3_per_atom": 17.61, "magnetic_order": "none", "formation_energy_with_spin_orbit_eV_per_atom": -0.462, "band_gap_with_spin_orbit_eV": 0.0, "states_at_fermi_level_with_spin_orbit_per_eV_per_atom": 0.06, "dimensions_of_bonding": 2, "is_polar": true, "nearest_neighbours_Å": {"N–H": 1.03, "H–Br": 2.45, "Au–Br": 2.46}, "neighbours": {"N": "4 H at 1.03 Å", "H1": "1 N at 1.03 Å, facing 1 Br at 2.76 Å (N–H···Br 164°)", "H2": "1 N at 1.03 Å, facing 1 Br at 2.67 Å (N–H···Br 175°)", "H3": "1 N at 1.03 Å, facing 1 Br at 2.45 Å (N–H···Br 173°)", "Au": "6 Br (4 at 2.46 to 2.65 and 2 at 3.11 to 3.17 Å)", "Br1": "2 Au at 2.65 Å (177° apart)", "Br2": "2 Au at 2.46 and 3.11 Å (159° apart)", "Br3": "2 H at 2.45 Å (bonded to other atoms) and 2 Au at 2.47 and 3.17 Å (Au–Br–Au 154°)"}, "lowest_mixture_of_other_formulas": [{"formula": "NH4Br", "space_group": "P-43m", "share_of_atoms": 0.667, "formation_energy_eV_per_atom": -0.6, "structure_is_from": "the Materials Project"}, {"formula": "AuBr3", "space_group": "P2_1/c", "share_of_atoms": 0.296, "formation_energy_eV_per_atom": -0.172, "structure_is_from": "the Materials Project"}, {"formula": "Au", "share_of_atoms": 0.037}], "energy_above_that_mixture_meV_per_atom": -15}, "structure": {"cell": {"a": 5.304, "b": 8.224, "c": 7.266}, "sites": [["N", "2a", 0, 0.2124, 0], ["H", "2a", 0, 0.0899, 0.026], ["H", "2a", 0, 0.2288, 0.86], ["H", "4c", 0.1589, 0.2647, 0.0565], ["Au", "2b", 0.5, 0.2487, 0.4841], ["Br", "2a", 0, 0.2443, 0.4925], ["Br", "2b", 0.5, 0.0706, 0.7555], ["Br", "2b", 0.5, 0.418, 0.2025]], "relaxed_in": "r²SCAN+rVV10", "before_relaxation": {"source": "a calculated one from the Alexandria database", "space_group": "P2_1", "cell": {"a": 5.4, "b": 7.139, "c": 9.757, "beta": 105.15}, "sites": [["N", "2a", 0.1212, 0, 0.2566], ["H", "2a", 0.0608, 0.4506, 0.7945], ["H", "2a", 0.1216, 0.1454, 0.2595], ["H", "2a", 0.1733, 0.9468, 0.3593], ["H", "2a", 0.2515, 0.9518, 0.2028], ["Au", "2a", 0.3831, 0.0139, 0.7516], ["Br", "2a", 0.1096, 0.4934, 0.2329], ["Br", "2a", 0.2996, 0.7556, 0.577], ["Br", "2a", 0.4578, 0.2929, 0.91]]}}, "notes_on_the_results": {"notes": ["The crystal's relaxation moved far from the starting structure.", "The crystal's relaxation began in space group P2_1 with 18 atoms in the primitive cell, and ended within 0.03 Å of the higher symmetry of space group Pmc2_1.", "Through its 6 Br, Au shares corners with 6 Au (Au–Br–Au 154 to 177°). That count leaves out N.", "The strongest bonds, judged by their lengths, form layers and separate NH₄ groups, and the shortest contact between those is H–Br at 2.45 Å. Between atoms other than H it is Au–Br at 3.17 Å.", "The formation energy is relative to N₂ molecules, H₂ molecules, fcc Au and solid Br₂.", "No other structure of this formula was found to lie lower.", "No lower state came from starting with parallel or opposed spins.", "In our runs, under 1% of the halogen-rich crystals that began from a measured structure were metals without moments. So the real crystal may distort, split its valences or take moments, and have a gap, though HSE06 seldom opened one in such a metal's own structure."]}, "run_times": {"relaxation_and_ground_state": ["The learned potential PET-MAD, first guess at the structure, which DFT may not use (18 atoms): 14 s on 4 vCPUs (Intel Xeon).", "r²SCAN+rVV10 single point, 10 runs: from 5 s (18 atoms, 64 k-points, light settings) to 25 s (36 atoms, 32 k-points, spin-polarised, light settings) on 16 vCPUs, summing to 2.3 min.", "r²SCAN+rVV10 single point (18 atoms, 60 k-points, light settings): 20 s on 4 vCPUs (Intel Xeon).", "r²SCAN+rVV10 relaxation, 3 runs (18 atoms): from 18 s (120 k-points, 9 steps) to 69 s (112 k-points, 15 steps) on 16 vCPUs, summing to 2.1 min.", "r²SCAN+rVV10 single point with band energies (18 atoms, 144 k-points, bands at 217 k-points): 27 s on 16 vCPUs (Intel Xeon).", "r²SCAN+rVV10 single point with density of states (18 atoms, 72 k-points, 576-point k-mesh for the density of states): 13 s on 16 vCPUs (AMD EPYC).", "r²SCAN+rVV10+SOC single point with density of states (18 atoms, 72 k-points, 576-point k-mesh for the density of states): 41 s on 16 vCPUs (AMD EPYC).", "Together these used 94 vCPU-minutes."]}}